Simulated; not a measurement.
{"title": "A matched pair for the selective deposition of Ru: Ru(chd)(CO)₃, with no inhibitor, on Cu(111) and on SiOCH", "precursor": "Ru(chd)(CO)₃ [tricarbonyl(1,3-cyclohexadiene)ruthenium]", "co-reactant": "H₂ [hydrogen]", "series": ["Selective deposition: each precursor, with no inhibitor, on two surfaces. The first is bare Cu(111), and the second is methylated amorphous SiO₂ (a model of SiOCH), with 2.8 Si–CH₃ and 1.4 OH per nm²"], "method": "Plane-wave PAW DFT, on periodic slabs. Learned potentials quenched any glass and proposed the poses and paths, and r²SCAN+rVV10 refined the lowest, so it gives the structures, bond lengths and charges. The other functionals' energies are single points on those structures, with hybrids only where the slab has a gap. A lower pose or path may exist, and only a few sorts of first reaction were searched.", "known_errors": "Such calculations failed our test of whether they predict a measured selectivity. A kinetic rule, which we fixed beforehand, turned their energies into a call of growth on one surface, on the other, or with no selectivity. It was right for 22 of 50 published cases (44%), where always saying “no selectivity” is right for 25. Of the 25 selective cases it got 6 and had 3 backwards, and it called 9 of the other 25 selective. Where all the functionals agreed it was right for 19 of 38. On 24 further cases it got 11, as does that same guess. This tests the slabs, the energies and that rule together, and says nothing of any one energy's accuracy. The simpler comparisons of rates that are given here weren't tested themselves, and neither they nor the methods' agreement should be read as a forecast of whether or where a film grows. Each surface is one small, ideal patch, which is taken to stay as it is. A rate is that of the most reactive site that was found, however scarce, so a face with few such sites can seem as reactive as one with many. Steps, grain boundaries, dirt, later reactions, the precursor's decomposition in the gas and the growth of nuclei are left out, so a ratio of first steps' rates isn't a film's selectivity. This method's transition states missed our check against measurements: r²SCAN+rVV10 put 18 of 19, mostly of small molecules on silicon and metals, lower against the gas than experiments do, and was off by 0.38 eV on average (76% of their mean size, or 3.7 decades in a rate at 250 °C), and rev-vdW-DF2 by 0.30 eV (59%). A second check judged r²SCAN+rVV10's mean errors by pass marks that we fixed beforehand. Its measurements are mostly of small molecules, and its desorptions mostly of weakly bound ones, near 200 K. The 55 free-energy barriers to desorption from metals were 22% off, mostly too high, which passes, but is no better than guessing one value for all (rev-vdW-DF2 was 30% off, mostly too low, and misses). Without Au and Ag r²SCAN+rVV10's error is 32%, which would miss. The 31 on bare oxides and graphite were 18% off, which passes (rev-vdW-DF2 was 29% off, and misses). The 20 prefactors of desorption were 1.5 decades off, mostly too high, which only just passes, but is no better than guessing one value for all. The 16 free-energy barriers to a first reaction on metals were 26% off, mostly too low, which misses (rev-vdW-DF2 was 26% off, mostly too low, and misses). The 14 free-energy barriers to a layer's decomposition on metals were 51% off, mostly too high, which misses, and is no better than guessing one value for all (rev-vdW-DF2 was 50% off, and misses). The worst was four times too high, in a perfect layer that left its fragments no free site, and 3 more layers gave no value. The 10 chances that a precursor reacts at a collision were 4.2 decades off, too high in 8, which misses, and is no better than guessing one value for all (rev-vdW-DF2 was 4.0 decades off, too high in 8, and misses). About half of those references are our estimates from the dose that saturates a face, whereas the calculation is for its best site. The 12 chances that H₂ or CH₄ reacts at a collision with a metal were 1.6 decades off, too high in 12, which passes (rev-vdW-DF2 was 1.0 decades off, too high in 10, and passes). The 43 full layers' densities were 27% off, which misses. On metals the outcome was right for 42 of 43 molecules that react on heating, and 18 of 27 that leave whole, which misses. Another 5 of its slowest cases hadn't ended. No rate was checked for a precursor of Mo, Ru or Hf, on a native oxide, or for any precursor on a layer. The SiOCH slab may not be in its lowest form. ", "definitions": "Energies are electronic ones, in eV, with no zero-point term. A binding energy, a top and a reaction energy count from the surface and the molecule apart, and are negative where they lie lower. A reaction's top is its highest saddle, or what stands in for one, and its products may lie higher still. Its barrier is that top above the whole molecule's bound state, as it's given. No barrier was searched between that state and the gas or a path's start, so the desorption barrier is taken as the binding's size. A reaction's values are those of the site where its path was followed, and its product may lie lower at another. A table of the fastest reaction's rates takes each method's own fastest at each temperature. A star marks what is bound to the surface, and ·H a molecule or ligand that has taken up a hydrogen.", "rates": {"about": "Rates are by transition-state theory, from each named method's energies on r²SCAN+rVV10's structures, with a value for each temperature. The spread is the range of the methods' logarithms. rev-vdW-DF2 and optB88-vdW are close kin, so their agreement shows little. Gases are ideal, with their translation, rigid rotation, symmetry number and spin. Calculated vibrations are r²SCAN+rVV10's harmonic ones, of the whole molecule and of the surface's light atoms that it engages. A small imaginary one counts as real, and any under 50 cm⁻¹ is raised to that. Estimated vibrations come from a rule of ours, which turns a gas's rigid motions into soft vibrations and is fitted to calculated ones, so their prefactors are only typical ones. On 919 calculated states, most of them outside that fit, it misses the free energy's thermal part by 12% on average (about 13-fold in a rate at 280 °C), and by far more with bulky ligands, so it's shifted to match a like calculated state where there is one. Every site is taken to cover 0.2 nm², to match the calculated one, to ignore its neighbours and to trap each molecule that strikes it while it's empty. Desorption follows from that by detailed balance. “At once” marks a constant over kT/h, about 10¹³ s⁻¹, where this theory fails and no spread is given. A reaction's rate is how fast an unreacted site is converted for good, if that were its only reaction. A product can fall back until its by-product leaves, or until a further step uses it up, which is assumed to take a second. Only the time that a site spends unreacted is counted, so a rate can exceed that step's. An H atom that splits off an arriving molecule on a metal is assumed not to return. The rate includes the wait for a molecule, so it can't exceed the collisions, and methods that all reach that limit may still differ on the barrier. Tunnelling, other conformers and a weakly bound molecule's free gliding are left out, so the spread isn't the whole error. These are single steps on an ideal face, and not rates of growth.", "celsius": [150, 250, 350], "pressures_Pa": {"precursor": 10, "co-reactant": 100}}, "surfaces": {"Cu(111)": {"is": "bare Cu(111)", "work_function_eV": {"r²SCAN+rVV10": 4.93}}, "SiOCH": {"is": "methylated amorphous SiO₂ (a model of SiOCH), with 2.8 Si–CH₃ and 1.4 OH per nm²", "note": "This is one patch of 1.5 nm² of one glass, whose sites differ from each other and from other patches'. It has strained small rings, and hollows about 5 Å deep. Its methyls are all on top, where a real low-k film also has them inside, and often pores.", "slab's_band_edges_from_the_vacuum_eV": {"r²SCAN+rVV10": {"highest_filled": -7.73, "lowest_empty": -1.43}, "HSE06-D3(BJ)": {"highest_filled": -8.57, "lowest_empty": -1.24}}}}, "precursor_on_the_clean_surfaces": {"Cu(111)": {"cell": "0.88 nm², 64 atoms before the gas, 4×4 k-points and 540 eV", "doubts": ["Some of these results are doubtful; see the notes after them."], "whole_molecule": {"held_by": "2 bonds between its C and the face's Cu and 2 bonds between its Ru and the face's Cu", "shortest_distances_Å": {"its C to the face's Cu": 1.94, "its Ru to the face's Cu": 2.71}, "its_most_stretched_bond": "Ru–C, by 13%", "bader_charge_of_the_bound_molecule_e": -0.35, "binding_energy_eV": {"r²SCAN+rVV10": -1.17, "rev-vdW-DF2": -0.6, "optB88-vdW": -0.68, "spread": "0.57 eV (49%)"}, "vibrations": "calculated", "desorption": {"log10_prefactor_per_second_at_250_C": 18.4, "log10_rate_constant_per_second": {"r²SCAN+rVV10": [5.2, 7.7, 9.4], "rev-vdW-DF2": [11.9, "at once", "at once"], "optB88-vdW": [11.1, 12.5, "at once"], "spread": [6.7, null, null]}}}, "fastest_reaction_by_r²SCAN+rVV10_at_250_C": {"equation": "Ru(chd)(CO)₃ → Ru(CO)₃* + chd*", "doubts": ["Some of these results are doubtful; see the notes after them."], "sort": "scission of its Ru–chd bond", "lengths_at_its_top_Å": {"Ru–C, parting": 4.68}, "bader_charge_of_the_gas's_atoms_at_its_end_e": -0.45, "barrier_eV": {"r²SCAN+rVV10": 0.09, "rev-vdW-DF2": 0.09, "optB88-vdW": 0.05, "spread": "0.04 eV"}, "reaction_energy_eV": {"r²SCAN+rVV10": -1.77, "rev-vdW-DF2": -1.11, "optB88-vdW": -1.24, "spread": "0.66 eV (37%)"}, "vibrations": "calculated", "notes_on_the_results": {"doubts": ["Another proposed path, which might be lower, came to nothing in DFT.", "On its path the molecule comes near its periodic image, so the values include that contact.", "Its reaction energy is that of a lower form of the product, to which no way was calculated."]}}, "log10_rate_of_the_fastest_reaction_per_site_per_second": {"r²SCAN+rVV10": [4.2, 3.9, 1.6], "rev-vdW-DF2": [-3.8], "optB88-vdW": [2.0, -0.8, -2.7]}, "other_reactions": [{"equation": "Ru(chd)(CO)₃ → Ru(chd)(CO)₂* + CO*", "r²SCAN+rVV10": {"reaction_energy_eV": -1.77}, "notes_on_the_results": {"doubts": ["At 250 °C its product mostly falls back."]}}, {"equation": "Ru(chd)(CO)₃ → RuC₈H₇O₂* + H* + CO*, in which further bonds part too", "r²SCAN+rVV10": {"reaction_energy_eV": -1.48}, "notes_on_the_results": {"doubts": ["Bonds other than its own changed too, and the energies include that."]}}], "notes_on_the_results": {"doubts": ["The lowest pose, at -1.45 eV in r²SCAN+rVV10, has one of the molecule's own bonds open. It isn't taken as the bound molecule, as a reaction's path opens such a bond on its way. That can be easy, and a molecule that settles in that pose is held more firmly, and may face higher barriers, than is given."]}}, "SiOCH": {"cell": "1.45 nm², 109 atoms before the gas, 1×1 k-points and 540 eV", "whole_molecule": {"held_by": "1 hydrogen bond between its O and the face's H", "shortest_distances_Å": {"its O to the face's H": 2.04}, "bader_charge_of_the_bound_molecule_e": 0.01, "binding_energy_eV": {"r²SCAN+rVV10": -0.68, "rev-vdW-DF2": -0.6, "optB88-vdW": -0.85, "HSE06-D3(BJ)": -0.74, "ωB97M-V": -0.7, "spread": "0.25 eV (37%)"}, "vibrations": "calculated", "desorption": {"log10_prefactor_per_second_at_250_C": 18.3, "log10_rate_constant_per_second": {"r²SCAN+rVV10": [11.5, 12.8, "at once"], "rev-vdW-DF2": [12.5, "at once", "at once"], "optB88-vdW": [9.5, 11.2, 12.3], "HSE06-D3(BJ)": [10.8, 12.2, "at once"], "ωB97M-V": [11.3, 12.7, "at once"], "spread": [3.0, null, null]}}}, "fastest_reaction_by_r²SCAN+rVV10_at_250_C": {"equation": "Ru(chd)(CO)₃ → Ru(chd)(CO)₂* + CO", "sort": "loss of its CO to the gas", "lengths_at_its_top_Å": {"Ru–C, parting": 2.53, "Ru–O, forming": 2.67}, "barrier_eV": {"r²SCAN+rVV10": 1.61, "rev-vdW-DF2": 1.54, "optB88-vdW": 1.51, "HSE06-D3(BJ)": 1.67, "ωB97M-V": 1.59, "spread": "0.16 eV (10%)"}, "reaction_energy_with_the_by_product_in_the_gas_eV": {"r²SCAN+rVV10": 1.0, "rev-vdW-DF2": 1.07, "optB88-vdW": 0.81, "HSE06-D3(BJ)": 0.91, "ωB97M-V": 0.68, "spread": "0.39 eV (39%)"}, "desorption_barrier_of_the_by_product_eV": {"r²SCAN+rVV10": 0.33, "rev-vdW-DF2": 0.33, "optB88-vdW": 0.4, "HSE06-D3(BJ)": 0.37, "ωB97M-V": 0.32, "spread": "0.08 eV (24%)"}, "vibrations": "calculated and estimated", "log10_prefactor_per_second_at_250_C": 12.9}, "log10_rate_of_the_fastest_reaction_per_site_per_second": {"r²SCAN+rVV10": [-11.4, -10.9, -9.4], "rev-vdW-DF2": [-13.4, -11.2, -9.6], "optB88-vdW": [-9.1, -8.5, -7.3], "HSE06-D3(BJ)": [-12.3, -10.9, -9.4], "ωB97M-V": [-11.3, -10.6, -9.1], "spread": [4.3, 2.7, 2.3]}, "other_reactions": [{"equation": "O–H* + Ru(chd)(CO)₃ → O–Ru(CO)₃(chd·H)*", "r²SCAN+rVV10": {"reaction_energy_eV": -0.48}, "notes_on_the_results": {"doubts": ["At 250 °C its product mostly falls back."]}}]}}, "co_reactant_on_the_clean_surface": {"Cu(111)": {"cell": "0.88 nm², 64 atoms before the gas, 4×4 k-points and 510 eV", "whole_molecule": {"held_by": "no bond or hydrogen bond, going by distances", "shortest_distances_Å": {"its H to the face's Cu": 2.99}, "bader_charge_of_the_bound_molecule_e": -0.01, "binding_energy_eV": {"r²SCAN+rVV10": -0.04, "rev-vdW-DF2": -0.04, "optB88-vdW": -0.06, "spread": "0.02 eV"}, "vibrations": "calculated", "desorption": {"log10_prefactor_per_second_at_250_C": 11.4, "log10_rate_constant_per_second": {"r²SCAN+rVV10": [11.9, 11.8, 11.7], "rev-vdW-DF2": [12.0, 11.9, 11.8], "optB88-vdW": [11.8, 11.7, 11.6], "spread": [0.2, 0.2, 0.2]}}}, "fastest_reaction_by_r²SCAN+rVV10_at_250_C": {"equation": "H₂ → H* + H*", "doubts": ["Some of these results are doubtful; see the notes after them."], "sort": "scission of its H–H bond", "lengths_at_its_top_Å": {"H–H, parting": 0.91}, "bader_charge_of_the_gas's_atoms_at_its_end_e": -0.6, "barrier_eV": {"r²SCAN+rVV10": 0.37, "rev-vdW-DF2": 0.57, "optB88-vdW": 0.68, "spread": "0.31 eV (84%)"}, "top_eV": {"r²SCAN+rVV10": 0.33, "rev-vdW-DF2": 0.53, "optB88-vdW": 0.62, "spread": "0.29 eV (88%)"}, "reaction_energy_eV": {"r²SCAN+rVV10": -0.73, "rev-vdW-DF2": -0.38, "optB88-vdW": -0.28, "spread": "0.45 eV (62%)"}, "vibrations": "calculated", "log10_prefactor_per_second_at_250_C": 9.6, "notes_on_the_results": {"doubts": ["By r²SCAN+rVV10 at 250 °C its H could return within a second, so its rate holds only if that H is carried off.", "Its reaction energy is that of a lower form of the product, to which no way was calculated."]}}, "log10_rate_of_the_fastest_reaction_per_site_per_second": {"r²SCAN+rVV10": [0.7, 1.4, 1.8], "rev-vdW-DF2": [-1.7, -0.6, 0.2], "optB88-vdW": [-2.8, -1.5, -0.6], "spread": [3.5, 2.9, 2.4]}}}, "co_reactant_on_what_the_precursor_leaves_at_250_C": {"SiOCH": {"the_fragment": "It's the product of Ru(chd)(CO)₃ → Ru(chd)(CO)₂* + CO. The fragment is taken as given. By r²SCAN+rVV10 at 250 °C and 10 Pa it forms at 10^-10.9 s⁻¹ for each site. An atom that is called the face's may be the fragment's.", "cell": "1.45 nm², 128 atoms before the gas, 1×1 k-points and 540 eV", "whole_molecule": {"held_by": "no bond or hydrogen bond, going by distances", "shortest_distances_Å": {"its H to the face's H": 2.54}, "bader_charge_of_the_bound_molecule_e": 0.0, "binding_energy_eV": {"r²SCAN+rVV10": -0.08, "rev-vdW-DF2": -0.09, "optB88-vdW": -0.12, "HSE06-D3(BJ)": -0.1, "ωB97M-V": -0.1, "spread": "0.04 eV"}, "vibrations": "calculated", "desorption": {"log10_prefactor_per_second_at_250_C": 12.2, "log10_rate_constant_per_second": {"r²SCAN+rVV10": [12.3, 12.3, 12.3], "rev-vdW-DF2": [12.2, 12.2, 12.2], "optB88-vdW": [11.8, 11.9, 11.9], "HSE06-D3(BJ)": [12.0, 12.1, 12.1], "ωB97M-V": [12.1, 12.2, 12.1], "spread": [0.5, 0.4, 0.4]}}}, "fastest_reaction_by_r²SCAN+rVV10_at_250_C": {"equation": "Ru(chd)(CO)₂* + H₂ → Ru(chd)(CO)₂(H₂), which leaves the face", "sort": "displacement of the whole fragment from the face", "lengths_at_its_top_Å": {"Ru–O, parting": 3.09, "Ru–H, forming": 2.75}, "barrier_eV": {"r²SCAN+rVV10": 0.35, "rev-vdW-DF2": 0.32, "optB88-vdW": 0.36, "HSE06-D3(BJ)": 0.35, "ωB97M-V": 0.4, "spread": "0.08 eV (23%)"}, "top_eV": {"r²SCAN+rVV10": 0.27, "rev-vdW-DF2": 0.23, "optB88-vdW": 0.23, "HSE06-D3(BJ)": 0.24, "ωB97M-V": 0.3, "spread": "0.07 eV (26%)"}, "reaction_energy_with_the_by_product_in_the_gas_eV": {"r²SCAN+rVV10": 0.2, "rev-vdW-DF2": 0.15, "optB88-vdW": 0.42, "HSE06-D3(BJ)": 0.16, "ωB97M-V": 0.17, "spread": "0.27 eV (135%)"}, "desorption_barrier_of_the_by_product_eV": {"r²SCAN+rVV10": 0.57, "rev-vdW-DF2": 0.49, "optB88-vdW": 0.69, "HSE06-D3(BJ)": 0.62, "ωB97M-V": 0.59, "spread": "0.20 eV (35%)"}, "vibrations": "calculated", "log10_prefactor_per_second_at_250_C": 12.0}, "log10_rate_of_the_fastest_reaction_per_site_per_second": {"r²SCAN+rVV10": [1.8, 2.6, 3.1], "rev-vdW-DF2": [2.2, 2.9, 3.4], "optB88-vdW": [2.2, 2.9, 3.4], "HSE06-D3(BJ)": [2.2, 2.8, 3.3], "ωB97M-V": [1.4, 2.3, 2.8], "spread": [0.8, 0.6, 0.6]}, "other_reactions": [{"equation": "Ru(chd)(CO)₂* + H₂ → RuH(CO)₂(chd·H)*, and then RuC₈H₁₀O₂ leaves to the gas", "doubts": ["Some of these results are doubtful; see the notes after them."], "r²SCAN+rVV10": {"top_eV": 0.31, "reaction_energy_with_the_by_product_in_the_gas_eV": 0.08}, "notes_on_the_results": {"doubts": ["Its by-product was taken away and the rest relaxed. A short scan of any bond that held it met nothing harder than the reaction itself, but no saddle was searched for, so the rate is an upper limit."]}}, {"equation": "Ru(chd)(CO)₂* + H₂ → Ru(chd)(CO)(H₂)* + CO", "doubts": ["Its top is the highest structure on the lowest way through all that DFT's search calculated, and may be no true saddle.", "Where a top has no imaginary vibration, its softest one is taken as the reaction's.", "Some of these results are doubtful; see the notes after them."], "r²SCAN+rVV10": {"top_eV": 1.33, "reaction_energy_with_the_by_product_in_the_gas_eV": 1.46}, "notes_on_the_results": {"doubts": ["Its top has no imaginary vibration among the atoms that were moved, so it's very flat, or needs more of the face to move."]}}]}}, "comparison": {"about": "These are calculated steps on ideal slabs, and no forecast of whether or where a film grows, even where the methods agree. A rule that we built on such steps called 22 of 50 published cases of selective deposition rightly (44%), where always saying “no selectivity” gets 25. What follows comes from the same states as the rates above. The precursor's uptake is how often an empty site gains it for at least a second. Where the bound molecule stays that long, every collision is assumed to count, less any that a calculated saddle before that state turns back. Otherwise it's the collisions times the chance of its likeliest reaction that leaves its central atom there. It has a range where a product can fall back or carry that atom off, or where the whole molecule, if it ignored its neighbours, would fill most sites but leaves within a second, as the further step that uses that state up takes a second or no time. Where r²SCAN+rVV10 has a by-product leave within that second, its calculated exit is the further step, and gives no range.", "log10_of_the_precursor's_uptake_on_Cu(111)_over_that_on_SiOCH": {"r²SCAN+rVV10": ["14.6 to 15.6", "12.8 to 14.8", "9.5 to 13.5"], "rev-vdW-DF2": ["11.4 to 17.6", "7.3 to 15.2", "4.5 to 13.3"], "optB88-vdW": ["9.5 to 13.3", "5.8 to 12.6", "3.2 to 11.4"], "spread": [5.1, 7.0, 6.3]}, "at_250_C": "By r²SCAN+rVV10, on Cu(111) the precursor is taken up by reacting (Ru(chd)(CO)₃ → Ru(CO)₃* + chd*), at about 10^4 s⁻¹. On SiOCH the precursor is taken up by reacting (Ru(chd)(CO)₃ → Ru(chd)(CO)₂* + CO), at under 10^-10 s⁻¹, or at about 10^-9 s⁻¹ if the product of another path (O–H* + Ru(chd)(CO)₃ → O–Ru(CO)₃(chd·H)*), which can fall back, is used up at once. Its calculated uptake is at least tenfold faster on Cu(111) by all 3 methods."}}